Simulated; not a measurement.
{"formula": "Nb3SeI4Br3", "space_group": "P3m1", "property": "refractive index and optical absorption", "method": {"name": "r²SCAN+rVV10 by independent particles, moved to HSE06's gap, without excitons, local fields, phonons or spin–orbit coupling", "program": "dft", "known_error": "In our tests on 54 crystals with direct gaps over 1.2 eV, it missed the refractive index measured below the gap by 3% on average, while Abbe numbers were about a quarter too high, and absorption near the edge was often only half the measured."}, "notes": ["Local fields would lower the index and the absorption most for light polarised perpendicular to its layers. In our tests on four layered semiconductors, that index less the one within the layers was 0.2 to 0.6 too high, so a large birefringence may be half the real one, and a small one many times too small or of the wrong sign. If p, d or f levels of I form a band edge, spin–orbit coupling mixes them, which can brighten a weak or forbidden transition, though not one that parity forbids.", "The onsets share the error of HSE06's gap. We have no test on such crystals, and in our tests on other compounds of early transition metals HSE06 was usually wider than the measured gap, mostly an edge of absorption, by 0.4 to 1.0 eV."], "caution": "Some of these results are doubtful; see the notes after them.", "structure": {"cell": {"a": 7.47, "c": 6.621}, "sites": [["Nb", "3d", 0.1303, 0.8697, 0], ["Se", "1a", 0, 0, 0.2843], ["I", "1b", "1/3", "2/3", 0.7712], ["I", "3d", 0.5025, 0.4975, 0.2369], ["Br", "3d", 0.8353, 0.1647, 0.7474]], "relaxed_in": "r²SCAN+rVV10", "starting_structure": "a calculated one, made by putting other elements into a structure from the Materials Project or the Crystallography Open Database and relaxing it with the learned potential PET-OMat"}, "values": {"refractive_index_at_long_wavelengths": 2.81, "electronic_permittivity": 7.92, "refractive_index_at_589_nm": 3.2, "refractive_index_at_589_nm_by_polarisation": {"across c": 3.08, "along c": 3.42}, "birefringence_at_long_wavelengths": 0.422, "birefringence_at_589_nm": 0.337, "abbe_number": null, "onset_of_direct_absorption_at_1_per_μm_eV": 1.49, "onset_above_band_gap_eV": 0.0, "onset_of_direct_absorption_at_10_per_μm_eV": 1.71, "direct_absorption_at_589_nm_per_μm": 13, "efficiency_of_an_ideal_solar_cell_0.5_μm_thick_by_direct_absorption_percent": 32.1}, "ground_state": {"method": "r²SCAN+rVV10", "program": "dft", "energy_above_hull_meV_per_atom": 0, "magnetic_order": "none"}, "notes_on_the_results": {"notes": ["Every transition is moved up by 0.61 eV, which makes the least direct gap 1.49 eV, as in HSE06. That is also its band gap.", "The transition across r²SCAN+rVV10's least direct gap, at Γ, is weak: its Kane energy 2|p|²/m is 0.04 eV, as a mean over polarisations (0.06 across c and 0.00 along c). That is summed over the 2 transitions within about 0.03 eV of the lowest. The first transition at that point whose mean Kane energy is 1 eV or more lies 1.24 eV higher.", "The polarisations' onsets lie close together: their spread, from where one reaches 1 per μm to where all do, is 0.02 eV.", "Up to 8 eV, the mean ε₂, smoothed by 0.1 eV, has 5 peaks, of which the lowest in energy and the most prominent are 3.7 at 1.8 eV, 4.5 at 2.8 eV, 8.3 at 3.6 eV and 9.1 at 6.2 eV.", "Light of 589 nm lies above the direct gap, so the index there is the real part of a complex one, which we haven't tested and which can change fast with the wavelength. The mean index rises by 0.1933 from 656 to 486 nm, for an Abbe number of 11.2, which doesn't count, since the crystal absorbs at or near those wavelengths.", "Sunlight (AM1.5G) offers 29.4 mA/cm² above the band gap of 1.49 eV, of which a film 500 nm thick on a mirror, with no reflection at its front, absorbs 29.3. With only the radiative loss of a perfect absorber with that gap, a film's efficiency would be 32.1%.", "Spin–orbit coupling, which is left out, narrows the least direct gap by 0.11 eV, and may move the onsets by as much.", "The remaining notes are on the crystal's structure and ground state.", "At its size, the gap in r²SCAN+rVV10 is typically 20 to 40% too narrow, by our tests, and can be under half the real one."]}, "run_times": {"this_property": ["HSE06 single point with band energies (11 atoms, 4×4×4 k-mesh, bands at 3 k-points): 2.1 min on 16 vCPUs (Intel Xeon).", "r²SCAN+rVV10 single point with independent-particle optics (11 atoms, 150 k-points, 144 bands, k·p interpolation between the k-points): 2.1 min on 4 vCPUs (Intel Xeon).", "r²SCAN+rVV10 single point with independent-particle optics (11 atoms, 150 k-points, 1 k-point for the optics, 33 empty bands): 81 s on 4 vCPUs (Intel Xeon).", "Together these used 47 vCPU-minutes."]}}